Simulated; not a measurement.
{"formula": "WTe4Cl", "space_group": "P-1", "property": "Bader charges", "method": {"name": "r²SCAN+rVV10, with Bader's analysis of the density", "program": "our DFT code", "known_error": "In our tests on over 100 crystals, our DFT code's and VASP's mean charges of an element differed by 0.01 e in the median, and by about 0.3 e at most, in perchlorates, where our DFT code's match a calculation with all the electrons."}, "notes": ["Sites are numbered by element in the order of the structure's list, and are given only where an element's atoms differ by 0.05 e or more.", "A Bader charge is not an oxidation state: in a salt it's usually smaller, and in an alloy it also counts how the atoms share the space.", "Our own script averages the atoms' charges, and gives any maximum of the density on a bond between two like atoms of a non-metal or metalloid to those atoms.", "The values leave out spin–orbit coupling.", "The remaining notes are on the crystal's structure and ground state.", "Without spin–orbit coupling, a narrow gap in r²SCAN+rVV10 of a compound of Sb, Te, Hg or Tl can be too wide as well as too narrow."], "structure": {"cell": {"a": 6.819, "b": 7.826, "c": 7.822, "alpha": 113.65, "beta": 102.01, "gamma": 102.27}, "sites": [["W", "2i", 0.2169, -0.0003, 0.4987], ["Te", "2i", 0.0261, 0.8781, 0.7279], ["Te", "2i", 0.1287, 0.3379, 0.689], ["Te", "2i", 0.3926, 0.8591, 0.1841], ["Te", "2i", 0.4532, 0.7551, 0.5581], ["Cl", "2i", 0.2545, 0.4072, 0.0778]], "relaxed_in": "r²SCAN+rVV10", "starting_structure": "a calculated one from the Open Quantum Materials Database"}, "values": {"mean_charges_e": {"W": 0.83, "Te": -0.05, "Cl": -0.64}, "charges_of_unlike_sites_e": {"Te1": -0.21, "Te2": 0.11, "Te3": 0.0, "Te4": -0.09}, "mean_basin_volumes_Å3": {"W": 15.7, "Te": 32.8, "Cl": 29.7}}, "ground_state": {"method": "r²SCAN+rVV10", "program": "our DFT code", "energy_above_hull_meV_per_atom": 21, "magnetic_order": "none"}, "run_times": {"this_property": ["Our DFT code, r²SCAN+rVV10 single point with Bader charges (12 atoms, 120 k-points): 32 s on 16 vCPUs (Intel Xeon)."]}}